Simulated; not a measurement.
{"material": "A stack of α-In₂Se₃-type Ga₂Se₃ (fourfold side up), α-In₂Se₃-type Ga₂Se₃ (fourfold side down) and α-In₂Se₃-type Ga₂Se₃ (fourfold side up), from the bottom, stacked as AcBbA BcCaB CbAaC", "series": ["3 layers of α-In₂Se₃-type Ga₂Se₃: the stacking changes"], "method": "Plane-wave PAW DFT in VASP, with static nuclei and a dipole correction, for a free-standing stack. It's relaxed in r²SCAN+rVV10 at 480 eV and 12×12 k-points, and again in each of rev-vdW-DF2, optB86b-vdW and LDA, on that method's own lattice. The lattice is the lone layer's. HSE06-D3(BJ) gives single points on the r²SCAN+rVV10 structures, at 350 eV and 6×6 k-points. Levels are generalised Kohn–Sham ones, on the mesh and the lines of symmetry, or for HSE06 on its mesh and at the main method's edges and valleys. Spin–orbit coupling is left out unless it's named, and starts with spin were tried in r²SCAN+rVV10. Each layer's type of structure is assumed, and it may never have been made in that form. The stacking is chosen, and keeps its threefold symmetry. It needn't be the lowest. The FFT grids are set by hand, so that compared runs share them, and VASP warns wherever one is under its accurate size.", "definitions": "A stacking's letters are its planes' sites from the bottom, with capitals for the anions and a space between layers. Two layers are parallel if the sites run the same way from the first plane of each to its second. The binding energy is against the layers alone on the same lattice, per area of one interface, and a spacing is between the facing planes of atoms. The potential's step is the electrostatic potential in the vacuum above less that below, and so is positive where the dipole points up. An electron's vacuum level is that much higher below than above. The polarisation is the dipole per area, which is ε₀ times the step. The moved electrons are those that cross the middle of a gap as the layers are put together.", "known_errors": ["Against measurements, r²SCAN+rVV10's mean absolute error, as a share of their mean, is 16% for the steps of BN's and four dichalcogenides' parallel stacks of 2 to 6 layers (chiefly Wang et al., arXiv:2108.07659, and Cao et al., arXiv:2407.20303; 14 values, mostly too low; 18% in changes between like cases, with 13 of 16 the right way; mark met); 0.3% for hexagonal layers' lattice constants, against their bulk crystals' (11 values, mostly too high; 2.2% in changes between like cases, with 53 of 53 the right way; mark met); 1.6% for the distances between layers' middles, against their bulk crystals' (13 values, mostly too high; 3.4% in changes between like cases, with 67 of 67 the right way; mark met). The marks are our own, and were set beforehand.", "r²SCAN+rVV10's steps are 10% off measured ones in bilayers and 20% in thicker stacks, for BN and dichalcogenides. It puts MoS₂'s above those of WS₂, MoSe₂ and WSe₂, where the one study of all four puts it lowest.", "The LDA has no long-range dispersion. Its binding energies in an early sample of bilayers differ from r²SCAN+rVV10's by 34% (144 cases, mostly below, and 50% at worst).", "Band edges and gaps weren't checked against measurements. These methods' gaps, HSE06's included, are usually under a free layer's quasiparticle gap."], "layers": [{"layer": "α-In₂Se₃-type Ga₂Se₃ (fourfold side up)", "structure": "of α-In₂Se₃'s type", "r²SCAN+rVV10": {"own_lattice_constant_A": 3.776, "strain_percent": 0.0, "size_of_its_own_step_V": 1.285}}, {"layer": "α-In₂Se₃-type Ga₂Se₃ (fourfold side down)", "structure": "of α-In₂Se₃'s type", "r²SCAN+rVV10": {"own_lattice_constant_A": 3.776, "strain_percent": 0.0, "size_of_its_own_step_V": 1.285}}], "each_layer_against_the_one_below": ["antiparallel", "antiparallel"], "lattice_constant_A": {"r²SCAN+rVV10": 3.776, "rev-vdW-DF2": 3.808, "optB86b-vdW": 3.8, "LDA": 3.736}, "binding_energy_meV_per_A2": {"r²SCAN+rVV10": 16.19, "LDA": 9.85}, "spacings_from_the_bottom_A": {"r²SCAN+rVV10": [3.289, 3.212], "rev-vdW-DF2": [3.214, 3.09], "optB86b-vdW": [3.21, 3.093], "LDA": [3.099, 2.977]}, "potential's_step_mV": {"r²SCAN+rVV10": 1308.1, "rev-vdW-DF2": 1135.0, "optB86b-vdW": 1148.4, "LDA": 1247.5, "HSE06-D3(BJ)": 1346.6}, "methods_agree_on_its_sign": "yes", "polarisation_pC_per_m": {"r²SCAN+rVV10": 11.582, "rev-vdW-DF2": 10.05, "optB86b-vdW": 10.168, "LDA": 11.046, "HSE06-D3(BJ)": 11.923}, "rise_of_the_mean_potential_at_the_atoms_from_each_layer_to_the_next_mV": {"r²SCAN+rVV10": [-8.2, 33.9], "rev-vdW-DF2": [-14.6, 51.1], "rev-vdW-DF2 with spin–orbit coupling": [-14.6, 51.6], "optB86b-vdW": [-14.0, 49.1], "LDA": [-18.3, 63.3], "HSE06": [-6.8, 24.6]}, "electrons_moved_up_across_each_gap_1e12_per_cm2": {"r²SCAN+rVV10": [0.6, -0.94]}, "gap_eV": {"r²SCAN+rVV10": 1.201, "rev-vdW-DF2": 0.6, "rev-vdW-DF2 with spin–orbit coupling": 0.59, "optB86b-vdW": 0.652, "LDA": 0.696, "HSE06": 1.603}, "valence_and_conduction_edges_against_the_vacuum_above_eV": {"r²SCAN+rVV10": [-5.037, -3.836], "rev-vdW-DF2": [-5.009, -4.409], "rev-vdW-DF2 with spin–orbit coupling": [-4.991, -4.402], "optB86b-vdW": [-4.959, -4.307], "LDA": [-4.876, -4.18], "HSE06": [-5.248, -3.645]}, "their_places": {"r²SCAN+rVV10": ["0.32 of the way from Γ to M, with 1%, 70% and 29% on the layers from the bottom", "Γ, with 36%, 44% and 20% on the layers from the bottom"], "rev-vdW-DF2 with spin–orbit coupling": ["0.33 of the way from Γ to M, with 1%, 74% and 25% on the layers from the bottom", "Γ, with 32%, 41% and 27% on the layers from the bottom"], "HSE06": ["0.32 of the way from Γ to M, with 0%, 64% and 35% on the layers from the bottom", "Γ, with 36%, 44% and 19% on the layers from the bottom"]}, "r²SCAN+rVV10_structure": {"cell_A": [[3.2704, -1.8882, 0.0], [3.2704, 1.8882, 0.0], [0.0, 0.0, 40.0]], "fractional_positions": {"Se": "0.0000 0.0000 0.1826; 0.3333 0.3333 0.2534; 0.0000 0.0000 0.3398; 0.3333 0.3333 0.4220; 0.6667 0.6667 0.5084; 0.3333 0.3333 0.5792; 0.6667 0.6667 0.6595; 0.0000 0.0000 0.7304; 0.6667 0.6667 0.8168", "Ga": "0.6667 0.6667 0.2134; 0.3333 0.3333 0.3115; 0.6667 0.6667 0.4503; 0.0000 0.0000 0.5484; 0.3333 0.3333 0.6904; 0.0000 0.0000 0.7885"}}, "run_times": ["r²SCAN+rVV10 relaxation in VASP, 2 runs (5 atoms): 292 to 775 s each on 8 vCPUs (AMD EPYC).", "r²SCAN+rVV10 relaxation in VASP (15 atoms): 1,444 s on 32 vCPUs (AMD EPYC).", "r²SCAN+rVV10 relaxation in VASP (5 atoms): 367 s on 16 vCPUs (AMD EPYC).", "r²SCAN+rVV10 single point and bands in VASP (15 atoms): 1,622 s on 32 vCPUs (AMD EPYC).", "rev-vdW-DF2 relaxation in VASP, 2 runs (5 atoms): 165 to 254 s each on 8 vCPUs (AMD EPYC).", "rev-vdW-DF2 relaxation in VASP (15 atoms): 835 s on 16 vCPUs (Intel Xeon).", "rev-vdW-DF2 single point and bands in VASP (15 atoms): 294 s on 32 vCPUs (Intel Xeon).", "rev-vdW-DF2 single point and bands with spin–orbit coupling in VASP (15 atoms): 2,059 s on 32 vCPUs (AMD EPYC).", "optB86b-vdW relaxation in VASP, 2 runs (5 atoms): 199 to 291 s each on 8 vCPUs (AMD EPYC).", "optB86b-vdW relaxation in VASP (15 atoms): 957 s on 16 vCPUs (Intel Xeon).", "optB86b-vdW single point and bands in VASP (15 atoms): 319 s on 32 vCPUs (AMD EPYC).", "LDA relaxation in VASP, 2 runs (5 atoms): 109 to 122 s each on 8 vCPUs (AMD EPYC).", "LDA relaxation in VASP (15 atoms): 1,345 s on 16 vCPUs (AMD EPYC).", "LDA single point and bands in VASP (15 atoms): 293 s on 32 vCPUs (Intel Xeon).", "r²SCAN+rVV10 single points with spin in VASP (15 atoms): 2,348 s on 32 vCPUs (AMD EPYC).", "r²SCAN+rVV10 single points of the layers, together and alone, in VASP (15 atoms): 693 s on 32 vCPUs (AMD EPYC).", "HSE06-D3(BJ) single point in VASP (15 atoms): 1,754 s on 32 vCPUs (AMD EPYC)."]}